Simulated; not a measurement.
{"subject": "Segregation of S to the coincidence interface of W(001) with TiN(001)", "series": ["Guests at the coincidence interface of W(001) with TiN(001), in which the guest changes", "S at the interfaces of W (bcc), in which the other material or the faces that meet changes"], "method": "Plane-wave PAW r²SCAN, at a cutoff of 510 eV, with no spin–orbit coupling, zero-point energy or entropy. The periodic cell has 143 sites and one guest for every 0.80 nm² of the interface, 9.0 Å from its images. Its size is fixed, and its second interface, whose atoms are held, is 14.6 Å away across the W. The learned potential PET-MAD proposed forms at the interface from 78 starts. r²SCAN relaxed 9 of those forms, mostly the likeliest to be lowest. The perfect crystal, in a cell of 128 sites, was searched likewise. The starts had the guest both on sites and in holes, and an atom that it replaces goes to the perfect crystal. The interface has more symmetry than the whole cell, so some of the forms that were relaxed may be near copies. Only the lowest of any that match is listed. A guest beside a vacancy wasn't tried, and a large one may lie lower there. Nor was it tried on the sites of the TiN or inside that, where it may lie lower. Relaxations ran to 0.015 eV/Å, looser than the program's default, on 5 k-points with a Gaussian smearing of 0.25 eV. Each energy is a single point on 30 k-points, at a smearing of 0.15 eV, with a search for lower electronic states, extrapolated to no smearing. In those the program solves a few k-points and interpolates to the rest, which isn't its default, and the search's trials take a coarser mesh. The other cells' meshes are about as dense. The other methods are such single points on r²SCAN's lowest structures, scaled to their own volume of W: PBEsol (480 eV, lengths × 0.9952) and RPBE (480 eV, lengths × 1.0091). Neighbours are an element's atoms up to 1.25 times as far as its nearest. A segregation energy is a form's energy less that of the guest's lowest form in the perfect crystal, so a negative one means that the interface binds it. Whether the guest would dissolve or precipitate isn't tested.", "known_errors": "In our tests on 6 cases at interfaces, twice the area moved the lowest segregation energy by 0.04 eV on average (8% of the mean size, and at most 0.11 eV), and the change in the work of separation by 0.07 eV on average (8% of the mean size, and at most 0.18 eV). Harder searches on other potentials found a form over 0.05 eV lower, in the bulk or at the interface, in none of 20 random cases, and on the faces in 4 of 20. None of those tests had a compound wire or SiO2. ", "lab_check": "Too few measurements could be compared to pass or fail our segregation energies at interfaces. Against the only one, a loosely measured enthalpy at Al's interface with Al₂O₃, r²SCAN bound the guest too weakly, by 57% of the measured size.", "clean_interface": {"method": "r²SCAN", "surface_cells_of_wire_and_partner": [8, 9], "angle_between_their_shortest_lattice_vectors_deg": 45.0, "wire_strain_percent": 0, "partner_principal_strains_percent": [-0.2, -0.2], "wire_thickness_A": 14.6, "partner_thickness_A": 8.7, "wire_atoms_in_a_full_layer": 8, "wire_atoms_added_at_the_interface": -1, "wires_outer_layers": [{"atoms": 7, "spacing_from_the_partners_first_layer_A": 2.14}], "pairs_across_the_interface": {"W-N": {"shortest_A": 2.17, "within_2.8_A": {"pairs_per_nm2": 8.7, "mean_A": 2.23}}, "W-Ti": {"shortest_A": 2.57, "within_3.86_A": {"pairs_per_nm2": 39.8, "mean_A": 3.21}}}, "work_of_separation_J_m2": 2.54, "parted_face": "The faces keep the interface's own arrangement or number of atoms, so they aren't both perfect.", "work_of_adhesion_against_a_perfect_face_J_m2": 2.47, "work_of_parting_one_layer_within_the_wire_J_m2": 5.62, "found_by": "learned potentials' searches over translations and the number of the wire's atoms, with the lowest forms relaxed in r²SCAN. The orientation and termination were chosen, and the interface was kept sharp."}, "in_the_perfect_crystal": [{"form": "in place of W", "r²SCAN": {"site_without_the_guest": {"neighbours": "14 W at a mean 2.92 Å", "Voronoi_volume_A3": 15.9}, "guest_off_that_site_A": 0.49, "guest_to_neighbours_A": {"W": [2.48, 2.48, 2.48, 2.49, 2.74, 3.05, 3.06, 3.06, 3.06]}, "guest_Voronoi_volume_A3": 15.7, "largest_move_of_the_host_A": 0.06, "guest_Bader_charge_e": -0.99}}], "at_the_interface": [{"form": "in place of W, 1.1 Å from the plane", "r²SCAN": {"site_without_the_guest": {"neighbours": "1 N at a mean 2.17 Å, 7 W at a mean 2.87 Å and 3 Ti at a mean 2.94 Å", "Voronoi_volume_A3": 16.2}, "guest_off_that_site_A": 0.59, "guest_to_neighbours_A": {"W": [2.47, 2.48, 2.54, 2.55, 2.71], "Ti": [2.62], "N": [2.96, 3.32, 3.32]}, "guest_Voronoi_volume_A3": 16.0, "largest_move_of_the_host_A": 0.24, "guest_Bader_charge_e": -1.14, "segregation_energy_eV": -4.03}}, {"form": "interstitial, 1.5 Å from the plane", "r²SCAN": {"nearest_site_of_the_clean_cell_A": 2.43, "guest_to_neighbours_A": {"W": [2.51, 2.51, 2.55, 2.55, 2.75, 3.01, 3.07, 3.07, 3.1], "Ti": [2.56], "N": [3.12, 3.23, 3.24, 3.36]}, "guest_Voronoi_volume_A3": 15.6, "largest_move_of_the_host_A": 0.13, "guest_Bader_charge_e": -1.12, "segregation_energy_eV": -3.82}}, {"form": "in place of W, 1.1 Å from the plane", "r²SCAN": {"site_without_the_guest": {"neighbours": "1 N at a mean 2.18 Å, 7 W at a mean 2.90 Å and 2 Ti at a mean 2.78 Å", "Voronoi_volume_A3": 16.4}, "guest_off_that_site_A": 0.57, "guest_to_neighbours_A": {"W": [2.47, 2.48, 2.53, 2.54, 2.7], "Ti": [2.64], "N": [2.92, 3.3, 3.42]}, "guest_Voronoi_volume_A3": 16.1, "largest_move_of_the_host_A": 0.28, "guest_Bader_charge_e": -1.13, "segregation_energy_eV": -3.76}}, {"form": "in place of W, 1.1 Å from the plane (the tightest site)", "r²SCAN": {"site_without_the_guest": {"neighbours": "2 N at a mean 2.65 Å, 8 W at a mean 2.92 Å and 2 Ti at a mean 2.65 Å", "Voronoi_volume_A3": 15.7}, "guest_off_that_site_A": 0.42, "guest_to_neighbours_A": {"W": [2.51, 2.52, 2.52, 2.65, 2.78], "Ti": [2.66, 2.93], "N": [2.97, 3.03]}, "guest_Voronoi_volume_A3": 15.8, "largest_move_of_the_host_A": 0.19, "guest_Bader_charge_e": -1.1, "segregation_energy_eV": -3.45}}, {"form": "in place of W, 2.7 Å from the plane (the roomiest site)", "r²SCAN": {"site_without_the_guest": {"neighbours": "12 W at a mean 2.91 Å", "Voronoi_volume_A3": 17.5}, "guest_off_that_site_A": 0.66, "guest_to_neighbours_A": {"W": [2.3, 2.35, 2.4, 2.41, 2.53, 2.66]}, "guest_Voronoi_volume_A3": 13.7, "largest_move_of_the_host_A": 1.02, "guest_Bader_charge_e": -1.22, "segregation_energy_eV": -1.47}}], "lowest_form": {"segregation_energy_eV": {"r²SCAN": -4.03, "PBEsol": -3.36, "RPBE": -3.48}, "agreement": "The methods agree on the sign. In r²SCAN, PBEsol and RPBE the interface binds the guest. They span 0.67 eV, or 17% of the largest."}, "cohesion": {"method": "The cell is parted between its two materials by 13 Å of vacuum, with a dipole correction, and relaxed. The change in the work of separation is the guest's energy on the faces less that in its lowest form at the interface (Rice and Wang's measure), so a positive one strengthens it and a negative one embrittles it. This is ideal brittle parting, with no plasticity, and it matters only as far as the guest gathers there. r²SCAN relaxed 5 of the potential's forms on the faces. The two materials stay joined at the cell's second interface.", "lab_check": "This sort missed its lab check, of the sign of a guest's effect on adhesion. With the guest in the lowest form that counted on either face, r²SCAN (in some cases r²SCAN+rVV10) had the right sign in 12 of 13 cases where it lowers a measured adhesion, and in 6 of 11 where it raises one (3 of 11 before we found values on oxides' faces unsound, and stopped counting them). With the guest kept on the wire's face those were 9 of 13 and 9 of 11. Most of the measurements are loose, and a bare face can be far more reactive than a real one.", "with_the_guest_on_the_face_of_the_wire": {"form": "1.1 Å beyond the outermost plane of the face of W, with one W site left empty 2.3 Å away", "r²SCAN": {"site_without_the_guest": {"neighbours": "7 W at a mean 2.78 Å"}, "guest_off_that_site_A": 2.34, "guest_to_neighbours_A": {"W": [2.43, 2.51, 2.51, 2.61]}, "largest_move_of_the_host_A": 0.13, "guest_Bader_charge_e": -1.02, "change_in_work_function_eV": -0.22, "segregation_energy_eV": -6.8}, "change_in_work_of_separation_eV_per_guest": {"r²SCAN": -2.78, "PBEsol": -2.6, "RPBE": -2.72}, "at_this_coverage": {"r²SCAN": {"J_m2": -0.55, "percent_of_the_clean_work": -21.8}}, "agreement": "The methods agree on the sign. In r²SCAN, PBEsol and RPBE it lowers the work of separation of the interface. They span 0.18 eV, or 6% of the largest."}, "with_the_guest_on_the_face_of_the_other_material": {"form": "added, 2.5 Å beyond the outermost plane of the face of TiN", "r²SCAN": {"guest_to_neighbours_A": {"Ti": [2.12]}, "largest_move_of_the_host_A": 0.62, "guest_Bader_charge_e": -0.89, "change_in_work_function_eV": 1.74, "segregation_energy_eV": -3.75}, "change_in_work_of_separation_eV_per_guest": {"r²SCAN": 0.27, "PBEsol": 0.83, "RPBE": 0.16}, "at_this_coverage": {"r²SCAN": {"J_m2": 0.05, "percent_of_the_clean_work": 2.1}}, "agreement": "The methods agree on the sign. In r²SCAN, PBEsol and RPBE it raises the work of this parting, which isn't the easiest. They span 0.67 eV, or 81% of the largest."}}, "structure": {"about": "The lowest form at the interface, relaxed in r²SCAN, in Å, from the guest outwards. The interface is normal to z.", "cell": [[6.338, 6.338, 0.0], [-6.338, 6.338, 0.0], [-0.325, -0.159, 23.253]], "atoms": "S 0.00 0.00 0.00; W 1.55 1.56 -1.13; W 1.56 -1.56 -1.13; W -1.67 -1.60 -1.06; W -1.67 1.60 -1.06; Ti -0.64 0.00 2.54; W -0.04 0.00 -2.71; N 1.44 0.00 2.59; W -0.02 3.07 0.44; W -0.02 -3.07 0.44; W -3.27 0.00 0.41; N -0.61 -2.15 2.45; N -0.61 2.16 2.45; Ti 1.43 -2.06 2.58; Ti 1.43 2.07 2.59; N -2.80 0.00 2.50; W 3.16 0.00 -2.67; W -0.01 -3.16 -2.66; W -0.01 3.16 -2.66; W -3.20 0.00 -2.70; Ti 3.48 0.00 2.46; Ti -2.71 -2.03 2.61; Ti -2.71 2.03 2.61; W 3.09 -2.96 0.43; W 3.09 2.96 0.43; N -0.69 0.00 4.64; N 3.48 -2.17 2.44; N 3.48 2.17 2.44; W -1.59 1.59 -4.26; W -1.59 -1.59 -4.26; W 1.59 -1.58 -4.28; W 1.59 1.59 -4.28; Ti 1.41 0.00 4.66; Ti -0.78 4.31 2.56; Ti -0.78 -4.31 2.56; W 4.72 1.56 -1.05; W 4.72 -1.56 -1.05; W 1.54 4.73 -1.07; W 1.54 -4.73 -1.07; Ti -0.68 -2.13 4.62; Ti -0.68 2.13 4.63; W 3.16 3.16 -2.68; W 3.16 -3.16 -2.68; N 1.42 -4.26 2.69; N 1.42 4.26 2.70; N 1.41 -2.11 4.65; N 1.41 2.11 4.66; Ti -2.80 0.00 4.67; Ti -4.89 0.00 2.68; N 3.52 0.00 4.58; W 0.02 0.00 -5.84; N -2.81 -2.11 4.70; N -2.81 2.12 4.69; Ti 3.51 -2.13 4.61; Ti 3.51 2.13 4.62; N 5.67 0.00 2.49; W 6.26 0.00 0.41; N -0.71 -4.23 4.69; N -0.71 4.23 4.69; Ti 1.40 -4.20 4.64; Ti 1.40 4.20 4.65; W 1.58 4.75 -4.24; W 1.58 -4.75 -4.24; W 4.76 -1.58 -4.26; W 4.76 1.58 -4.26; W -3.15 0.00 -5.84; W 0.02 3.17 -5.84; W 0.02 -3.17 -5.84; W 3.19 0.00 -5.84; Ti -0.71 -0.01 6.75; N -4.93 0.00 4.74; W 6.33 0.00 -2.70; N 1.39 0.00 6.76; N -0.72 2.12 6.77; N -0.73 -2.11 6.78; Ti 1.39 2.17 6.81; Ti 1.39 -2.16 6.82; Ti 5.63 0.00 4.66; N -2.84 0.00 6.79; W 3.19 3.17 -5.84; W 3.19 -3.16 -5.84; Ti 3.50 -0.01 6.75; Ti -2.86 2.14 6.82; Ti -2.87 -2.12 6.84; W -1.54 -1.58 -7.43; W -1.54 1.59 -7.43; W 1.62 1.58 -7.45; W 1.62 -1.58 -7.45; N 3.50 2.12 6.76; N 3.51 -2.11 6.77; Ti -0.70 -4.20 6.83; Ti -0.70 4.22 6.85; N 1.39 -4.24 6.83; N 1.39 4.25 6.84; Ti -4.95 -0.01 6.87; W 6.36 0.00 -5.84; N 5.62 0.00 6.78; Ti 1.37 0.01 8.83; W 1.62 4.75 -7.40; W 1.62 -4.74 -7.41; W 4.79 -1.58 -7.43; W 4.79 1.59 -7.43; N -0.71 0.00 8.96; W 0.07 0.00 -9.01; N 1.37 -2.07 8.73; N 1.37 2.07 8.77; Ti -0.78 2.06 8.87; Ti -0.81 -2.07 8.90; Ti -2.78 0.07 8.86; W -3.10 0.01 -8.98; W 0.05 3.16 -9.00; W 0.05 -3.16 -9.00; W 3.21 0.00 -9.02; N 3.45 0.00 8.94; N -2.88 2.19 8.96; N -2.89 -2.18 8.98; Ti 3.52 2.06 8.87; Ti 3.56 -2.06 8.91; N -0.72 -4.16 8.96; N -0.71 4.17 9.00; Ti 1.37 4.26 9.00; Ti 1.37 -4.29 8.99; W 3.24 3.15 -9.00; W 3.23 -3.16 -9.00; Ti 5.51 0.07 8.83; N -4.97 -0.03 9.22; W -1.49 -1.57 -10.62; W -1.50 1.58 -10.63; W 1.66 1.59 -10.66; W 1.66 -1.59 -10.67; W 6.38 0.01 -8.98; W -0.28 -0.15 11.10; W 2.99 -0.15 11.09; W -0.19 3.20 11.14; W 1.66 4.73 -10.49; W -0.25 -3.46 11.10; W 1.66 -4.72 -10.55; W 4.81 -1.58 -10.63; W 4.82 1.58 -10.64; W -3.63 -0.20 11.23; W -3.37 2.88 11.09; W -3.42 -3.13 11.12; W -6.34 -0.22 11.22"}, "run_times": ["relaxations with the learned potential PET-MAD, which propose the guest's sites, 3 runs (128 to 143 atoms): 87 to 328 s each on 16 vCPUs (AMD EPYC, Intel Xeon).", "r²SCAN relaxation, 16 runs (128 to 144 atoms): 126 to 1,873 s each on 8 vCPUs (AMD EPYC, AMD EPYC 9755, Intel Xeon).", "r²SCAN single point, with a search for lower electronic states, in the DFT code, 10 runs (128 to 144 atoms): 486 to 1,935 s each on 16 vCPUs (AMD EPYC, Intel Xeon).", "PBEsol stresses of the perfect crystal, for its lattice, in the DFT code (1 atoms): 4 s on 16 vCPUs (AMD EPYC).", "PBEsol single point, with a search for lower electronic states, in the DFT code, 2 runs (128 atoms): 142 to 192 s each on 16 vCPUs (Intel Xeon).", "RPBE stresses of the perfect crystal, for its lattice, in the DFT code (1 atoms): 5 s on 16 vCPUs (AMD EPYC).", "RPBE single point, with a search for lower electronic states, in the DFT code (128 atoms): 161 s on 16 vCPUs (AMD EPYC).", "RPBE single point, with a search for lower electronic states, in the DFT code, 7 runs (128 to 144 atoms): 15 to 46 s each on one H100.", "PBEsol single point, with a search for lower electronic states, in the DFT code, 6 runs (143 to 144 atoms): 30 to 63 s each on one H100.", "r²SCAN relaxation, 9 runs (143 to 144 atoms): 21 to 40 s each on one H100.", "r²SCAN single point, with a search for lower electronic states, in the DFT code, 4 runs (143 to 144 atoms): 72 to 82 s each on one H100."]}